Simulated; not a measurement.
{"formula": "CaAlSi2", "space_group": "Pnma", "property": "relaxed structure and formation energy", "method": {"name": "r²SCAN", "program": "dft", "known_error": "On alloys and other crystals with few anions or none in our tests, it missed measured formation enthalpies by 0.05 eV per atom and volumes by 1.5% on average. Its competing phases and elements may have used any of our builds. Put on one zero, their energies agreed within 0.13 meV per atom in nine of ten, but about one magnetic run in fifty ended in another state."}, "notes": ["A learned potential took the relaxation's first steps, and DFT finished it. No distortion of lower symmetry was looked for, except any that an order of spins or orbitals brings, so the crystal may be unstable against one.", "The hull is built from a list of measured and predicted phases of these elements, in the same method. Most of those were relaxed by a learned potential and then loosely by DFT, which in a few left the potential's cell as it was.", "The states at the Fermi level are averaged over about 0.1 eV.", "A label such as Ca1 counts that element's sites, in the structure's order.", "The formation energy is relative to fcc Ca, fcc Al and diamond Si."], "caution": "Some of these results are doubtful; see the notes after them.", "values": {"formation_energy_eV_per_atom": -0.261, "energy_above_hull_meV_per_atom": 123, "cohesive_energy_eV_per_atom": 4.01, "band_gap_eV": 0.0, "states_at_fermi_level_per_eV_per_atom": 0.37, "unenhanced_sommerfeld_coefficient_mJ_per_K2_per_mol_of_atoms": 0.87, "density_g_per_cm3": 2.61, "volume_Å3_per_atom": 19.6, "magnetic_order": "none", "dimensions_of_bonding": 3, "is_polar": false, "nearest_neighbours_Å": {"Si–Si": 2.33, "Al–Si": 2.49, "Ca–Si": 3.0}, "neighbours": {"Ca1": "9 Si at 3.00 to 3.36 Å and 5 Al (1 at 3.37, 3 at 3.45 and 1 at 3.51 Å)", "Ca2": "10 Si at 3.07 to 3.38 Å and 4 Al (1 at 3.17, 1 at 3.44 and 2 at 3.47 Å)", "Al1": "4 Si (1 at 2.49, 1 at 2.55 and 2 at 2.57 Å), 4 Al (2 at 2.92 and 2 at 3.06 Å) and 4 Ca (1 at 3.37, 1 at 3.44 and 2 at 3.45 Å)", "Al2": "5 Si (1 at 2.54, 2 at 2.60 and 2 at 2.64 Å), 2 Al at 3.06 Å and 5 Ca at 3.17 to 3.51 Å", "Si1": "3 Si (1 at 2.33 and 2 at 2.37 Å) and 6 Ca at 3.00 to 3.36 Å", "Si2": "2 Si at 2.33 and 2.40 Å, 3 Al (1 at 2.49 and 2 at 2.64 Å) and 4 Ca (2 at 3.09 and 2 at 3.23 Å)", "Si3": "2 Si at 2.40 and 2.53 Å, 2 Al at 2.60 Å and 5 Ca (2 at 3.05, 1 at 3.07 and 2 at 3.38 Å)", "Si4": "1 Si at 2.53 Å, 4 Al (1 at 2.54, 1 at 2.55 and 2 at 2.57 Å) and 4 Ca (2 at 3.19 and 2 at 3.28 Å)"}, "lowest_mixture_of_other_formulas": [{"formula": "CaAl2Si2", "space_group": "P-3m1", "share_of_atoms": 0.625, "formation_energy_eV_per_atom": -0.356, "structure_is_from": "the Materials Project"}, {"formula": "CaSi2", "space_group": "R-3m", "share_of_atoms": 0.375, "formation_energy_eV_per_atom": -0.431, "structure_is_from": "the Materials Project"}], "energy_above_that_mixture_meV_per_atom": 123}, "structure": {"cell": {"a": 13.557, "b": 4.266, "c": 10.843}, "sites": [["Ca", "4c", 0.0584, 0.25, 0.2437], ["Ca", "4c", 0.3032, 0.25, 0.4692], ["Al", "4c", 0.059, 0.25, 0.5545], ["Al", "4c", 0.3118, 0.25, 0.1772], ["Si", "4c", 0.0295, 0.25, 0.9694], ["Si", "4c", 0.1052, 0.25, 0.7769], ["Si", "4c", 0.2809, 0.25, 0.751], ["Si", "4c", 0.3712, 0.25, 0.9553]], "relaxed_in": "r²SCAN", "before_relaxation": {"source": "a calculated one from the Alexandria database", "space_group": "Pnma", "cell": {"a": 13.56, "b": 4.284, "c": 10.914}, "sites": [["Ca", "4c", 0.0563, 0.25, 0.2455], ["Ca", "4c", 0.302, 0.25, 0.4695], ["Al", "4c", 0.0589, 0.25, 0.5545], ["Al", "4c", 0.3102, 0.25, 0.1777], ["Si", "4c", 0.0324, 0.25, 0.9716], ["Si", "4c", 0.1061, 0.25, 0.778], ["Si", "4c", 0.2831, 0.25, 0.7519], ["Si", "4c", 0.3709, 0.25, 0.9557]]}}, "notes_on_the_results": {"notes": ["Another structure of this formula, one from Alexandria in space group P-3m1, lies 98 meV per atom below the crystal. That structure has a formation energy of −0.358 eV per atom and 21.1 Å³ per atom, and is listed with 8 atoms in its primitive cell. On its own mesh of k-points, that structure's gap is zero in r²SCAN.", "No moments survive from a start with parallel spins."]}, "run_times": {"relaxation_and_ground_state": ["The learned potential PET-MAD, first guess at the structure, which DFT may not use (32 atoms): 15 s on 4 vCPUs (AMD EPYC).", "r²SCAN single point, 4 runs (32 atoms): from 15 s (60 k-points, light settings) to 35 s (20 k-points, spin-polarised) on 16 vCPUs (Intel Xeon), summing to 1.7 min.", "r²SCAN relaxation (32 atoms, 72 k-points, 6 steps): 48 s on 16 vCPUs (Intel Xeon).", "r²SCAN single point with band energies (32 atoms, 84 k-points, bands at 85 k-points): 44 s on 16 vCPUs (Intel Xeon).", "Together these used 53 vCPU-minutes."]}}